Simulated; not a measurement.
{"formula": "Mn3Cr3Te2O16", "space_group": "P1", "property": "orbital make-up of the electronic states", "method": {"name": "r²SCAN+U (U = 1.7 eV on Mn and 1 eV on Cr), with Löwdin's projections of the states", "program": "our DFT code", "known_error": "In our tests on eleven compounds of Cr to Ni, VASP's U, which acts on other orbitals than our DFT code's, gave the d states 1 to 9 points more of the valence edge, in one made the lowest empty state another band's, and moved the d states' centre up by up to 0.4 eV and the anion's p down by up to 0.6 in the five where those were compared, while another choice of orbitals often changes a share by 10 to 60% of itself."}, "notes": ["Our DFT code projects the states on free atoms' orbitals, made orthogonal by Löwdin's method, and our own script averages over energy, so counts and shares are approximate.", "A shell's centre is the mean energy of the middle 80% of its filled states, over all its element's atoms, and its marks are the means around their 10% and 90% points. Its count includes its share of the bonds, so a formally empty shell has one too.", "What a shell has below the lowest energy that is counted, as in the 2s bands of N, O and F, is left out, so its count can be short.", "Energies are from the valence-band top, and states are counted down to −12 eV, or −17 for Te 5s. A shell may have gaps between its marks, so its centre is a mean and needn't be a level. Weight in a distant band can pull a mark far out, and the centre too.", "The U lowers the filled states of the shell that it acts on and raises the empty ones, so these figures depend on its size.", "The shares of the highest filled and the lowest empty state are means over any states that are degenerate with them. Those within 0.3 eV can differ, since a flatter band nearby can outweigh that state.", "The rest of the states lies in shells that aren't named, such as most elements' outer s, or in no orbital, as between the atoms. Most metals' empty p shells aren't projected on, so their neighbours' counts and shares take in part of that weight.", "These states are calculated without spin–orbit coupling, which would split Te 5p.", "The remaining notes are on the crystal's structure and ground state.", "In our tests on oxides, the gap in r²SCAN with a U missed measured ones by 0.5 eV on average, and was about as often too wide as too narrow.", "r²SCAN+U can choose the wrong magnetic order, or give one to a crystal that really has none."], "caution": "The crystal's structure or ground state is in some doubt; see the notes after the results.", "structure": {"cell": {"a": 5.828, "b": 5.858, "c": 9.082, "alpha": 88.86, "beta": 89.89, "gamma": 60.43}, "sites": [["Mn", "1a", 0, 0, 0], ["Mn", "1a", 0.1568, 0.6682, 0.5035], ["Mn", "1a", 0.657, 0.1718, 0.4988], ["Cr", "1a", 0.0016, 0.4916, 0.9994], ["Cr", "1a", 0.4961, 0.9985, 0.0008], ["Cr", "1a", 0.6537, 0.6654, 0.4997], ["Te", "1a", 0.1589, 0.1718, 0.7246], ["Te", "1a", 0.5023, 0.4931, 0.2221], ["O", "1a", 0.1623, 0.1547, 0.1027], ["O", "1a", 0.1788, 0.6562, 0.1114], ["O", "1a", 0.3024, 0.8744, 0.8697], ["O", "1a", 0.3099, 0.3093, 0.8653], ["O", "1a", 0.3535, 0.7803, 0.3611], ["O", "1a", 0.3753, 0.3198, 0.3594], ["O", "1a", 0.4787, 0.0088, 0.6104], ["O", "1a", 0.488, 0.488, 0.5997], ["O", "1a", 0.6681, 0.6545, 0.1164], ["O", "1a", 0.6695, 0.1724, 0.1111], ["O", "1a", 0.7909, 0.3469, 0.3746], ["O", "1a", 0.8274, 0.8435, 0.4088], ["O", "1a", 0.8356, 0.8378, 0.9056], ["O", "1a", 0.8702, 0.3054, 0.8723], ["O", "1a", 0.9877, 0.0235, 0.616], ["O", "1a", 0.9915, 0.4963, 0.6183]], "relaxed_in": "r²SCAN+U (U = 1.7 eV on Mn and 1 eV on Cr)", "starting_structure": "a calculated one from the Alexandria database"}, "values": {"filled_shells": {"Mn 3d": {"electrons_per_atom": 4.8, "centre_eV": -4.74, "lower_mark_eV": -7.0, "upper_mark_eV": -2.1}, "Cr 3d": {"electrons_per_atom": 4.1, "centre_eV": -2.71, "lower_mark_eV": -5.9, "upper_mark_eV": -0.7}, "Te 5s": {"electrons_per_atom": 0.7, "centre_eV": -11.23, "lower_mark_eV": -11.5, "upper_mark_eV": -7.7}, "Te 5p": {"electrons_per_atom": 1.2, "centre_eV": -7.16, "lower_mark_eV": -7.9, "upper_mark_eV": -4.3}, "O 2p": {"electrons_per_atom": 5.0, "centre_eV": -4.13, "lower_mark_eV": -7.0, "upper_mark_eV": -2.0}}, "shares_within_0.3_eV_of_the_valence_band_top_percent": {"O 2p": 48, "Cr 3d": 36, "Mn 3d": 12, "the rest": 4}, "shares_within_0.3_eV_of_the_conduction_band_bottom_percent": {"Mn 3d": 44, "O 2p": 40, "Cr 3d": 5, "Te 5p": 3, "Te 5s": 1, "the rest": 7}, "shares_of_the_highest_filled_state_percent": {"Cr 3d": 48, "O 2p": 47, "Mn 3d": 1, "the rest": 4}, "shares_of_the_lowest_empty_state_percent": {"Mn 3d": 42, "O 2p": 39, "Cr 3d": 7, "Te 5p": 4, "Te 5s": 1, "the rest": 7}, "other_spins_edge_below_the_valence_band_top_eV": 1.75, "other_spins_edge_above_the_conduction_band_bottom_eV": 1.23, "top_and_bottom_have_opposite_spins": false}, "ground_state": {"method": "r²SCAN+U", "program": "our DFT code", "energy_above_hull_meV_per_atom": 100, "magnetic_order": "ferromagnetic"}, "notes_on_the_results": {"notes": ["The remaining notes are on the crystal's structure and ground state.", "The crystal's relaxation began in space group Cm with 24 atoms in the primitive cell, and didn't keep that symmetry.", "The electrons with a U may settle in several states, and this is the lowest that a search found in this cell."]}, "run_times": {"this_property": ["Our DFT code, r²SCAN+U single point with density of states (24 atoms, 144 k-points, 726-point k-mesh for the density of states, spin-polarised): 7.9 min on 16 vCPUs (AMD EPYC)."]}}